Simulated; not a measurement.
{"formula": "Na3BP2", "space_group": "P2_1/c", "property": "band gap under pressure", "method": {"name": "r²SCAN, from cells of slightly less and more volume with the shape and atoms relaxed, at 0 K", "program": "dft", "known_error": "In our tests of r²SCAN on nine mostly stiff crystals without moments, the gap's dE/d ln V was on average 1.0 eV from the measured one and its dE/dP 7 meV per GPa, though a soft crystal's error per GPa can be many times that."}, "notes": ["The remaining notes are on the crystal's structure and ground state.", "The gap in r²SCAN is typically 20 to 30% too narrow, by our tests."], "caution": "Some of these results are doubtful; see the notes after them.", "structure": {"cell": {"a": 6.97, "b": 9.227, "c": 9.112, "beta": 110.91}, "sites": [["Na", "4e", 0.2226, 0.0258, 0.3898], ["Na", "4e", 0.2417, 0.0676, 0.9761], ["Na", "4e", 0.2628, 0.7144, 0.1823], ["B", "4e", 0.226, 0.1715, 0.6821], ["P", "4e", 0.002, 0.7241, 0.3644], ["P", "4e", 0.4475, 0.0605, 0.732]], "relaxed_in": "r²SCAN", "starting_structure": "a measured one from the Crystallography Open Database"}, "values": {"gap_slope_with_pressure_meV_per_GPa": -11.7, "gap_slope_with_log_volume_eV": 0.3, "least_direct_gap_slope_with_log_volume_eV": 0.27, "hydrostatic_bulk_modulus_GPa": 26.1}, "ground_state": {"method": "r²SCAN", "program": "dft", "energy_above_hull_meV_per_atom": 6, "band_gap_eV": 2.3, "magnetic_order": "none"}, "notes_on_the_results": {"notes": ["With 2% less and more volume (steps of 0.02 in ln V), and the shape and atoms relaxed, the pressure changes by +0.54 and −0.50 GPa, which is a bulk modulus of 26.1 GPa. Each 1% of volume changes a by 0.23%, b by 0.43% and c by 0.35%, and the angles too.", "The r²SCAN gap changes by −7 meV when squeezed and by +5 meV when stretched, so dE/d ln V is 0.30 eV and dE/dP is −11.7 meV per GPa.", "The least direct gap changes by −6 meV when squeezed and by +5 meV when stretched, so its dE/d ln V is 0.27 eV and its dE/dP is −10.5 meV per GPa.", "A slope of under 1 eV in the volume is within the method's error, so even its sign is unsure.", "The remaining notes are on the crystal's structure and ground state.", "An estimate puts this formula's other structure higher. It rests on a stored DFT result in the DFT code's r²SCAN+rVV10, shifted by a fit to the scale of the DFT code's r²SCAN. Only the shift depends on a structure that a learned potential relaxed."]}, "run_times": {"this_property": ["r²SCAN relaxation in a fixed cell, 7 runs (24 atoms, 72 k-points): from 15 s (1 step) to 32 s (3 steps) on 16 vCPUs (AMD EPYC), summing to 2.5 min.", "r²SCAN single point with band energies, 3 runs (24 atoms, 20 k-points): from 9 s (bands at 32 k-points) to 14 s (bands at 51 k-points) on 16 vCPUs (AMD EPYC), summing to 33 s.", "Together these used 48 vCPU-minutes."]}}